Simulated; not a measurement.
{"material": "amorphous Sc₀.₈B₀.₂O₁.₅ on 4H-SiC", "family": "amorphous insulators on GaN and silicon carbide", "design": {"channel": "4H-SiC", "host": "Sc", "guest": "B", "share": 0.2, "nitrogen": 0}, "what": "one cell of amorphous Sc₀.₈B₀.₂O₁.₅", "formula": "Sc35B9O66", "method": "Quenched from the melt with the learned potential PET-MAD, which also gave the vibrations, and relaxed with its cell in r²SCAN (our DFT code). The gap with vibrations is from one snapshot, so its difference from the gap at rest is noisy. A gap is at Γ. It passes over one filled level for every 20 anions, and up to as many empty ones that are spread over fewer than ten atoms. Our DFT code is version 0.2.0, and VASP is version 6.6.1, in our patched build r10. PET-MAD gives forces in two ways, as the gradient of its energy and by a quicker direct prediction, which needn't agree with it. This cell was quenched with the gradient, and the glasses in the method's own check against measurements with the direct forces. The optical permittivity is from r²SCAN in VASP.", "check_against_measurements": {"summary": "Barriers for holes were compared with 18 photoemission values from three groups, mostly of simple oxides on GaN. A change of insulator within one group's values was 0.63 eV off, against 1.03 eV for predicting no change, but among the metal oxides alone it was hardly better than predicting no change. Barriers for electrons failed the same check (1.6 eV off, no better than no change), and oxynitrides, the interface's own dipole and the other properties are unchecked.", "properties": {"barrier for holes": {"bar": "missed, with an error in a change of 0.63 eV, where 0.5 was allowed and predicting no change gives 1.03", "least_change_taken_as_resolved": "0.65 eV"}}, "failed": {"barrier for electrons": "an error in a change of 1.63 eV, against a bar of 0.50 and 1.60 for predicting no change"}}, "known_limit": "Against 12 measured cases on GaN and SiC, ten of this method's conduction edges were within about 0.8 eV, as often high as low. MgO's was about 3 eV too low, and that of an oxide of Al and Ti 1.5 eV too high. So a change in the barrier for electrons between insulators was no better than predicting none.", "caveats": ["By our own rule, a cell is partly crystallised if its cations' strongest Bragg peak is over half a perfect crystal's. Glassy ones have 0.15 to 0.4 of it, and some lie between.", "The hybrid's gaps of these glasses can miss those of real films by about 2 eV either way. Silica's is 9.9 eV against a measured 8.9 (Afanas'ev and Stesmans, 2000), and MgO's barriers on GaN are 2.3 eV for holes and 0.1 for electrons, against a measured 1.2 and 2.8 (Supardan and colleagues, 2019)."], "quench_ps": 14.1, "partly_crystallised": false, "density_g_cm3": 3.433, "optical_permittivity_zz": 3.844, "gap_ev": {"r2scan": 4.466, "hse06": 5.747, "dielectric_dependent_pbe0": 6.624, "dielectric_dependent_pbe0_with_vibrations": 6.257}, "cations": {"B": {"anions_around": 3.111, "median_bond_angstrom": 1.375}, "Sc": {"anions_around": 6.0, "median_bond_angstrom": 2.116}}, "largest_force_left_ev_angstrom": 0.037, "structure_from_learned_potential": {"lattice_angstrom": [[10.988, 0.0, 0.0], [0.0, 10.988, 0.0], [0.0, 0.0, 10.988]], "sites_fractional": [["Sc", 0.3763, 0.506, 0.6712], ["O", 0.8219, 0.0071, 0.0479], ["O", 0.7196, 0.683, 0.5159], ["Sc", 0.2424, 0.2742, 0.374], ["Sc", 0.5217, 0.9464, 0.8709], ["Sc", 0.1022, 0.4593, 0.719], ["O", 0.411, 0.1193, 0.9128], ["Sc", 0.9358, 0.9037, 0.9509], ["Sc", 0.7173, 0.0234, 0.1871], ["O", 0.6809, 0.1979, 0.1189], ["B", 0.5264, 0.3441, 0.381], ["O", 0.0797, 0.0213, 0.0114], ["Sc", 0.9828, 0.4088, 0.0351], ["Sc", 0.4422, 0.1231, 0.1253], ["Sc", 0.0067, 0.0748, 0.4067], ["Sc", 0.7452, 0.1404, 0.4474], ["O", 0.5287, 0.7839, 0.9861], ["Sc", 0.1427, 0.1301, 0.1557], ["Sc", 0.1513, 0.72, 0.5175], ["O", 0.63, 0.2942, 0.4246], ["O", 0.7872, 0.7857, 0.9046], ["O", 0.5292, 0.8796, 0.6993], ["O", 0.7038, 0.6477, 0.7586], ["Sc", 0.5341, 0.2306, 0.5897], ["O", 0.9381, 0.7501, 0.0883], ["O", 0.901, 0.2733, 0.9498], ["B", 0.821, 0.4998, 0.277], ["O", 0.3043, 0.7375, 0.3977], ["O", 0.3935, 0.5296, 0.1478], ["O", 0.3933, 0.1232, 0.6498], ["O", 0.832, 0.8045, 0.3397], ["O", 0.0564, 0.8576, 0.4429], ["O", 0.0673, 0.2258, 0.2939], ["Sc", 0.8906, 0.2851, 0.6461], ["Sc", 0.567, 0.7141, 0.6295], ["Sc", 0.4721, 0.2998, 0.8704], ["O", 0.3579, 0.4401, 0.9074], ["O", 0.3272, 0.9327, 0.8616], ["O", 0.1329, 0.277, 0.0284], ["O", 0.2984, 0.2318, 0.2076], ["Sc", 0.2842, 0.3851, 0.0743], ["O", 0.0783, 0.5076, 0.9007], ["O", 0.2058, 0.6092, 0.6753], ["O", 0.7903, 0.8351, 0.6959], ["Sc", 0.9824, 0.3715, 0.3848], ["Sc", 0.2179, 0.1977, 0.6561], ["O", 0.3763, 0.0033, 0.3936], ["O", 0.4356, 0.6511, 0.7741], ["Sc", 0.2522, 0.8934, 0.2931], ["O", 0.2597, 0.8465, 0.6214], ["B", 0.3142, 0.0589, 0.86], ["O", 0.7405, 0.5808, 0.2271], ["O", 0.4206, 0.3135, 0.4398], ["B", 0.7629, 0.7546, 0.7872], ["O", 0.6503, 0.8152, 0.1684], ["O", 0.09, 0.8049, 0.8891], ["Sc", 0.2151, 0.888, 0.0154], ["O", 0.511, 0.7944, 0.4587], ["O", 0.4589, 0.2983, 0.0614], ["O", 0.5647, 0.0534, 0.4877], ["O", 0.1635, 0.1536, 0.4931], ["O", 0.4353, 0.6079, 0.5313], ["O", 0.807, 0.432, 0.7039], ["Sc", 0.8799, 0.8232, 0.5187], ["O", 0.0501, 0.265, 0.7346], ["O", 0.9962, 0.4309, 0.5664], ["O", 0.896, 0.4232, 0.2112], ["O", 0.5284, 0.4217, 0.2784], ["O", 0.133, 0.5154, 0.1441], ["Sc", 0.7666, 0.6696, 0.0584], ["Sc", 0.2592, 0.7528, 0.7784], ["Sc", 0.4071, 0.9478, 0.5772], ["Sc", 0.6676, 0.7217, 0.3453], ["O", 0.651, 0.0625, 0.8385], ["O", 0.279, 0.703, 0.9626], ["B", 0.5728, 0.8532, 0.0786], ["Sc", 0.7718, 0.0197, 0.7059], ["O", 0.0916, 0.987, 0.2661], ["B", 0.4625, 0.5319, 0.2485], ["O", 0.9028, 0.2342, 0.4711], ["B", 0.1267, 0.536, 0.2705], ["O", 0.8478, 0.5282, 0.9806], ["O", 0.9742, 0.6813, 0.5885], ["O", 0.0699, 0.6319, 0.3245], ["B", 0.4247, 0.6952, 0.4292], ["Sc", 0.7603, 0.1575, 0.9544], ["O", 0.5452, 0.0785, 0.2768], ["Sc", 0.0429, 0.1677, 0.8928], ["O", 0.832, 0.488, 0.4002], ["O", 0.8631, 0.0076, 0.5409], ["Sc", 0.8472, 0.556, 0.5736], ["O", 0.2517, 0.3724, 0.6539], ["O", 0.3017, 0.0002, 0.138], ["O", 0.1668, 0.4419, 0.3467], ["O", 0.6117, 0.5434, 0.0023], ["Sc", 0.0005, 0.8009, 0.2592], ["O", 0.4884, 0.6327, 0.3166], ["O", 0.5541, 0.9766, 0.064], ["O", 0.5071, 0.3708, 0.7028], ["Sc", 0.7253, 0.4803, 0.8574], ["Sc", 0.1006, 0.6574, 0.0079], ["B", 0.4945, 0.044, 0.3833], ["O", 0.8344, 0.0679, 0.3106], ["O", 0.2122, 0.1136, 0.8219], ["O", 0.6497, 0.3206, 0.915], ["Sc", 0.4399, 0.6107, 0.9596], ["O", 0.1702, 0.7891, 0.1608], ["O", 0.9036, 0.0554, 0.8243], ["O", 0.72, 0.1876, 0.6329], ["Sc", 0.6203, 0.3684, 0.0981]]}, "structure_after_r2scan": {"lattice_angstrom": [[10.823, 0.043, -0.077], [0.043, 10.87, -0.026], [-0.077, -0.026, 11.213]], "sites_fractional": [["Sc", 0.3745, 0.5088, 0.6732], ["O", 0.8235, 0.0079, 0.0521], ["O", 0.7194, 0.6852, 0.5162], ["Sc", 0.2447, 0.2714, 0.3701], ["Sc", 0.5228, 0.9455, 0.8696], ["Sc", 0.0966, 0.4599, 0.7245], ["O", 0.4082, 0.1182, 0.91], ["Sc", 0.9339, 0.9034, 0.9517], ["Sc", 0.7181, 0.0229, 0.188], ["O", 0.6734, 0.1985, 0.1201], ["B", 0.5265, 0.3446, 0.3827], ["O", 0.0827, 0.0198, 0.0116], ["Sc", 0.985, 0.4067, 0.0405], ["Sc", 0.4481, 0.1259, 0.1257], ["Sc", 0.0101, 0.0711, 0.4064], ["Sc", 0.7444, 0.136, 0.4478], ["O", 0.5281, 0.7854, 0.9862], ["Sc", 0.1454, 0.1281, 0.1553], ["Sc", 0.1517, 0.7247, 0.5196], ["O", 0.6322, 0.2965, 0.4277], ["O", 0.7817, 0.7862, 0.9047], ["O", 0.5329, 0.8852, 0.6972], ["O", 0.7022, 0.6464, 0.758], ["Sc", 0.5346, 0.2356, 0.5893], ["O", 0.9356, 0.7531, 0.0894], ["O", 0.9012, 0.2722, 0.9556], ["B", 0.8184, 0.4986, 0.2749], ["O", 0.3013, 0.7375, 0.3991], ["O", 0.4021, 0.5318, 0.1438], ["O", 0.3941, 0.1265, 0.6498], ["O", 0.8293, 0.8009, 0.3399], ["O", 0.0508, 0.8623, 0.4438], ["O", 0.0683, 0.2232, 0.2914], ["Sc", 0.8924, 0.284, 0.6392], ["Sc", 0.5676, 0.7161, 0.6287], ["Sc", 0.472, 0.2977, 0.8666], ["O", 0.3613, 0.4426, 0.9056], ["O", 0.3269, 0.9285, 0.8621], ["O", 0.1373, 0.2739, 0.0282], ["O", 0.3028, 0.2309, 0.207], ["Sc", 0.2856, 0.3876, 0.0689], ["O", 0.0839, 0.5018, 0.9058], ["O", 0.2012, 0.6103, 0.6766], ["O", 0.7939, 0.8338, 0.6998], ["Sc", 0.9825, 0.3703, 0.3834], ["Sc", 0.2145, 0.1982, 0.6561], ["O", 0.3727, 0.0071, 0.3933], ["O", 0.4331, 0.6563, 0.7737], ["Sc", 0.259, 0.8892, 0.2869], ["O", 0.2588, 0.8484, 0.6232], ["B", 0.3116, 0.0558, 0.8581], ["O", 0.7342, 0.5777, 0.2233], ["O", 0.4199, 0.3169, 0.4422], ["B", 0.762, 0.754, 0.7882], ["O", 0.646, 0.8154, 0.1698], ["O", 0.0866, 0.8028, 0.8901], ["Sc", 0.2202, 0.8844, 0.0165], ["O", 0.5095, 0.7954, 0.4599], ["O", 0.4567, 0.2985, 0.0555], ["O", 0.563, 0.0556, 0.4875], ["O", 0.163, 0.1584, 0.4927], ["O", 0.4331, 0.6091, 0.5338], ["O", 0.8247, 0.4374, 0.7096], ["Sc", 0.8761, 0.8242, 0.5177], ["O", 0.0464, 0.2641, 0.7362], ["O", 0.9995, 0.4282, 0.561], ["O", 0.8936, 0.4201, 0.2114], ["O", 0.5247, 0.4161, 0.2784], ["O", 0.134, 0.5144, 0.1452], ["Sc", 0.7627, 0.6703, 0.0582], ["Sc", 0.2533, 0.7545, 0.7796], ["Sc", 0.4066, 0.9515, 0.5757], ["Sc", 0.6656, 0.7186, 0.3457], ["O", 0.6482, 0.0671, 0.8381], ["O", 0.2777, 0.7012, 0.9617], ["B", 0.5726, 0.8553, 0.0774], ["Sc", 0.7679, 0.0203, 0.7078], ["O", 0.0977, 0.9838, 0.2667], ["B", 0.4626, 0.5298, 0.2492], ["O", 0.9027, 0.2321, 0.4669], ["B", 0.1271, 0.536, 0.2691], ["O", 0.8542, 0.5315, 0.9822], ["O", 0.9752, 0.6819, 0.5849], ["O", 0.0671, 0.6327, 0.3199], ["B", 0.4228, 0.6944, 0.4321], ["Sc", 0.7587, 0.1568, 0.9576], ["O", 0.5465, 0.0734, 0.2791], ["Sc", 0.0436, 0.167, 0.8928], ["O", 0.8306, 0.4911, 0.3962], ["O", 0.8588, 0.0085, 0.5449], ["Sc", 0.8495, 0.5548, 0.5697], ["O", 0.2509, 0.3727, 0.6685], ["O", 0.3088, 0.9961, 0.1379], ["O", 0.1686, 0.4419, 0.3444], ["O", 0.6166, 0.5461, 0.9976], ["Sc", 0.999, 0.8012, 0.2586], ["O", 0.4855, 0.6287, 0.322], ["O", 0.5584, 0.9801, 0.06], ["O", 0.511, 0.3744, 0.7053], ["Sc", 0.7324, 0.4788, 0.8571], ["Sc", 0.0975, 0.6561, 0.009], ["B", 0.4931, 0.0444, 0.3836], ["O", 0.8355, 0.0617, 0.3139], ["O", 0.2082, 0.1076, 0.8151], ["O", 0.651, 0.3222, 0.9174], ["Sc", 0.4415, 0.612, 0.9542], ["O", 0.1719, 0.7858, 0.1576], ["O", 0.9, 0.0548, 0.8296], ["O", 0.7202, 0.1908, 0.6321], ["Sc", 0.6177, 0.374, 0.0954]]}, "run_times": ["r²SCAN and HSE06 on the channel's crystal in our DFT code (8 atoms): 8 s on 16 vCPUs (Intel Xeon).", "melt and quench of the insulator on the channel with PET-MAD, 10 runs (280 atoms): 692 to 1,556 s each on 16 vCPUs (AMD EPYC, Intel Xeon).", "r²SCAN relaxation of the stack in our DFT code, 10 runs (376 atoms): 175 to 470 s each on 16 vCPUs (Intel Xeon).", "melt, quench and vibrations of the glass with PET-MAD, on its energy's gradient, 6 runs (110 atoms): 3,380 to 3,686 s each on 4 vCPUs (AMD EPYC).", "r²SCAN relaxation of the glass in our DFT code, 6 runs (110 atoms): 105 to 406 s each on 16 vCPUs (AMD EPYC, Intel Xeon).", "levels of the glass in our DFT code, once with HSE06 and twice with dielectric-dependent PBE0, 6 runs (110 atoms): 232 to 527 s each on 16 vCPUs (AMD EPYC, Intel Xeon)."]}